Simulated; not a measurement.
{"material": "amorphous In₂O₃", "defect": "Se in place of In", "method": "These results are calculated by density functional theory, in the hybrid HSE06 unless a key names another functional. The film is modelled by 6 periodic cells, with no surface, which were chosen from 8 for a low energy and a wide gap. First the learned potential PET-MAD-S 1.6 quenched them from the melt at about 60 K/ps, with springs to keep hot anions from pairing. r²SCAN then aged each by keeping whichever of over 100 local disturbances lowered it, and r²SCAN+rVV10 relaxed it to zero stress. Plain r²SCAN then relaxed its atoms once more. Each site is a random In atom of a cell. The film only relaxes about the defect, and isn't melted or annealed with it, so an impurity that was there during growth may be bonded otherwise. Our plane-wave PAW DFT code relaxed each charge at fixed volume and spin, first in r²SCAN (500 eV) from distorted starts and from the neighbouring charges' structures, and then in HSE06 (450 eV) from the best of those, and at some sites also from the bond that two holes make in the cell with nothing added, at the k-point (¼, ¼, ¼), with Γ too for the band edges. Spin–orbit coupling and zero-point motion are left out. Charged cells have Kumagai and Oba's correction, and vertical levels that of Gake et al., both in our own code, with the film's dielectric constants from perturbation theory in r²SCAN, at Γ in one to three of its cells. A carrier that is trapped away from the defect gets a point charge of its own, even in a neutral cell. Where such a neutral has one pair and no spin, the defect's point charge is shifted by the dipole of the ions' moves. With a distant carrier the correction is rough, and can be off by more than the error stated below.", "known_error": "In our tests, mostly on vacancies, H and main-group guests in oxides and nitrides, a site's thermodynamic level in HSE06 moved by 0.05 eV in VASP at the same structures (root mean square), by 0.2 in a cell four times as large, and by 0.2 with 60% more starts, which moved a mean of six sites by 0.1. Most hardly moved, and a few by 1 eV or more. Those starts moved HSE06's vertical levels by 0.4 eV, and formation energies in both HSE06 and r²SCAN by 0.2, apart from two sites in Si₃N₄. Where we compared them, HSE06's gaps of such cells lay from about 1.5 eV under measured ones (SiO₂ and AlN) to about 1 over (Nb₂O₅), so whether a level near an edge is in a real film's gap isn't settled.", "check_against_measurements": "In HSE06, eleven vertical levels in amorphous oxides were 0.9 eV from measured absorption, photoemission and detrapping energies (root mean square), which misses our bar of 0.6, though an absorption also has the attraction that these leave out. The error in a change was 1.2 eV, against 2.1 for predicting none. HSE06's thermodynamic levels in two silicate glasses failed against redox potentials in melts: under 80% of pairs were in order, and changes were worse than predicting none. A melt compensates each charge and these cells don't, and the errors follow the defect's charge, by about 1 eV for each unit.", "definitions": "A level is the Fermi level at which two relaxed charges are equal in energy, whatever barrier lies between them. A vertical level keeps the atoms of its first charge, and has no attraction between electron and hole. Each method's edges are its own highest filled and lowest empty levels of the same cell with nothing added. They can be tail states, and they and the film's own traps can lie on the miscoordinated atoms that a fast quench leaves. U is the level at which a charge gains an electron less that at which it loses one. It is given only at sites where every carrier is on or beside the defect, and the spin on the Se changes in both steps with no bond between anions made or broken, so its mean needn't be the difference of the mean levels. A carrier counts as spread if under about half of it lies in a sphere of 15 atoms' volume. So small a cell can't hold a shallow, hydrogen-like state. A state with no unpaired electron is spin-restricted. Each method has its own state of each charge, which is the lowest that it found before any correction, except that one with a spread carrier has to be 0.7 eV lower to count, and one with a carrier trapped elsewhere 0.5 eV. Charges that weren't tried can be lower, as the film itself can trap further carriers. A bond is any contact within 0.45 Å of the covalent radii's sum that no third atom bridges at over 80°. But two cations, or two anions, that have two N or O neighbours in common count as bonded only if they share a filled orbital near the gap. Formation energies have the Fermi level at the method's own valence edge, and exchange atoms with trigonal Se and tetragonal In. They leave out what the glass itself gained, where undoing the defect shows a gain. If the Se held all the change, its formal valence would be the charge plus 3. An atom's spin or share is that in its Voronoi cell. Where a state lists contacts between the film's cations, two that have an N or O neighbour in common appear only if they share a filled orbital near the gap. A real bond can be missing from that list.", "charges_tried": ["+3", "+2", "+1", "0"], "site": "4 of 6", "place_angstrom": [8.77, 4.31, 2.78], "bonds_of_the_In_that_was_there_in_r2scan": "O at 2.06, O at 2.07, O at 2.17, O at 2.19, O at 2.19 Å", "the_host_cells_atoms_by_number_of_bonds_in_r2scan": {"In": {"5": 16, "6": 25, "7": 1}, "O": {"3": 15, "4": 48}}, "structure_before_relaxing_made_from_the_r2scan_host": {"lattice_angstrom": [[11.065, -0.025, -0.082], [-0.024, 11.405, -0.085], [-0.082, -0.088, 11.053]], "positions_angstrom": {"In1": [8.84, 1.53, 5.08], "In2": [5.05, 3.74, 8.71], "In3": [10.46, 8.5, 9.75], "In4": [7.04, 4.01, 0.15], "In5": [0.55, 2.25, 2.66], "In6": [9.03, 1.55, -0.04], "In7": [5.13, 9.48, 7.34], "In8": [0.95, 8.67, 1.76], "In9": [2.78, 7.56, 5.02], "In10": [10.3, 5.1, -0.12], "In11": [3.5, 0.3, 2.47], "In12": [4.04, 6.33, 2.35], "In13": [6.45, 11.08, 4.79], "In14": [0.79, 10.84, 4.86], "In15": [10.57, 0.5, 8.07], "In16": [8.68, 9.42, 6.64], "In17": [0.68, 5.56, 2.95], "In18": [6.05, 3.69, 5.42], "In19": [9.14, 5.66, 5.47], "In20": [1.12, 0.3, 11.08], "In21": [3.44, 1.23, 5.98], "In22": [7.94, 6.73, 8.48], "In23": [7.13, 9.77, 10.16], "In24": [9.36, 10.49, 2.14], "In25": [3.61, 3.4, 1.03], "In26": [8.83, 3.24, 8.22], "In27": [1.51, 9.59, 7.67], "In28": [0.26, 3.2, 5.63], "In29": [6.09, 9.17, 1.9], "In30": [4.16, 6.69, 7.74], "In31": [2.34, 1.89, 8.66], "In32": [6.37, 7.32, 4.93], "In33": [6.74, 1.19, 2.37], "In34": [3.03, 4.42, 5.59], "In35": [4.85, 0.81, 10.42], "In36": [8.91, 7.4, 1.44], "In37": [6.61, 1.07, 7.85], "In38": [2.28, 6.29, -0.33], "In39": [5.52, 6.6, 10.56], "In40": [0.46, 5.95, 7.73], "In41": [3.27, 9.35, 10.58], "O42": [2.46, 5.11, 1.43], "O43": [6.79, 9.26, 5.71], "O44": [5.92, 10.83, 8.83], "O45": [1.77, 0.32, 7.19], "O46": [2.2, 1.81, 1.49], "O47": [1.46, 8.16, 10.7], "O48": [3.85, 5.66, 9.51], "O49": [8.24, 0.14, 3.56], "O50": [5.25, 4.88, 1.05], "O51": [11.07, 9.81, 3.15], "O52": [3.38, 8.84, 8.47], "O53": [11.06, 6.64, 1.18], "O54": [1.44, 3.82, 3.94], "O55": [8.21, 5.45, 1.16], "O56": [10.47, 10.43, 6.42], "O57": [7.01, 3.02, 7.22], "O58": [8.24, 7.32, 6.39], "O59": [6.63, 5.13, 9.47], "O60": [3.58, 2.87, 10.08], "O61": [9.71, 6.15, 3.46], "O62": [7.8, 11.31, 0.62], "O63": [2.48, 11.9, 4.15], "O64": [3.86, 5.81, 4.33], "O65": [0.76, 5.15, 9.63], "O66": [1.99, 7.34, 3.07], "O67": [10.56, 0.79, 1.21], "O68": [7.02, 8.07, 0.27], "O69": [0.31, 10.41, 9.38], "O70": [11.19, 5.28, 5.73], "O71": [10.65, 3.9, 1.74], "O72": [10.04, 2.18, 6.87], "O73": [2.97, 0.06, 9.98], "O74": [0.15, 7.96, 7.95], "O75": [4.93, 11.21, 6.18], "O76": [8.68, 1.02, 8.98], "O77": [7.92, 2.69, 1.58], "O78": [5.33, 7.76, 3.17], "O79": [5.12, 10.16, 11.28], "O80": [4.01, 7.57, 0.57], "O81": [4.88, 1.68, 1.44], "O82": [0.49, 1.75, 9.63], "O83": [9.27, 5.19, 7.66], "O84": [5.41, 10.93, 2.96], "O85": [4.22, 2.85, 4.88], "O86": [8.98, 3.46, 10.27], "O87": [7.91, 0.17, 6.43], "O88": [4.85, 4.81, 6.9], "O89": [4.44, 1.85, 7.85], "O90": [9.27, 6.75, 10.09], "O91": [8.03, 8.84, 2.69], "O92": [10.06, 9.13, 0.68], "O93": [2.37, 6.24, 6.73], "O94": [9.25, 3.55, 4.64], "O95": [10.9, 1.33, 4.36], "O96": [4.63, 7.86, 6.05], "O97": [5.95, 7.7, 8.6], "O98": [6.3, 2.27, 9.95], "O99": [6.77, 1.96, 4.41], "O100": [7.1, 5.35, 4.65], "O101": [8.53, 9.07, 8.74], "O102": [2.01, 3.03, 6.82], "O103": [2.29, 10.34, 1.26], "O104": [1.96, 9.29, 5.66], "Se105": [8.77, 4.31, 2.78]}}, "gap_in_hse06_ev": 2.11, "gap_in_r2scan_ev": 1.12, "levels": [{"charges": "+3/+2", "above_valence_edge_in_hse06_ev": 1.11, "below_conduction_edge_in_hse06_ev": 1.0, "above_valence_edge_in_r2scan_ev": 0.17}, {"charges": "+2/+1", "above_valence_edge_in_hse06_ev": 0.51, "below_conduction_edge_in_hse06_ev": 1.61, "above_valence_edge_in_r2scan_ev": -0.17}, {"charges": "+1/0", "above_valence_edge_in_hse06_ev": 3.2, "below_conduction_edge_in_hse06_ev": -1.08, "above_valence_edge_in_r2scan_ev": 2.34, "notes_on_hse06": ["Here it lies above the conduction edge, so charge 0 is at best metastable."]}, {"charges": "+3/+1", "above_valence_edge_in_hse06_ev": 0.81, "below_conduction_edge_in_hse06_ev": 1.3, "above_valence_edge_in_r2scan_ev": 0.0}], "vertical_levels": [{"from_charge": "+2", "to_charge": "+3", "above_valence_edge_in_hse06_ev": -0.71, "below_conduction_edge_in_hse06_ev": 2.82, "notes_on_hse06": ["Here it lies within the valence band."]}, {"from_charge": "+2", "to_charge": "+1", "above_valence_edge_in_hse06_ev": 1.71, "below_conduction_edge_in_hse06_ev": 0.4}, {"from_charge": "+1", "to_charge": "+2", "above_valence_edge_in_hse06_ev": -0.46, "below_conduction_edge_in_hse06_ev": 2.57, "notes_on_hse06": ["Here it lies within the valence band."]}, {"from_charge": "0", "to_charge": "+1", "above_valence_edge_in_hse06_ev": 0.95, "below_conduction_edge_in_hse06_ev": 1.16}], "u_by_charge_in_hse06_ev": {"+2": -0.6, "+1": 2.69}, "states_in_hse06": [{"charge": "+3", "unpaired_electrons": 0, "lowest_of_the_charges_tried_at_fermi_levels": "below 0.81 eV", "formation_energy_in_r2scan_ev": 1.32, "correction_included_in_hse06_ev": 0.9, "bonds_of_the_added_Se": "O at 1.67, O at 1.68, O at 1.72, O at 1.74, O at 1.95 Å", "other_minima": [{"uncorrected_energy_over_this_in_hse06_ev": -0.14, "unpaired_electrons": 0, "carriers": "some trapped elsewhere in the film"}, {"uncorrected_energy_over_this_in_hse06_ev": 0.93, "unpaired_electrons": 2, "carriers": "some trapped elsewhere in the film"}], "unpaired_electrons_tried_in_either_method": [0, 2], "starts": {"HSE06": 3, "r²SCAN": 13}, "largest_force_ev_per_angstrom": 0.024, "relaxed_positions_of_atoms_that_moved_over_0.15_angstrom": {"In5": [0.75, 1.99, 2.82], "In10": [10.38, 5.17, -0.38], "In13": [6.32, 11.08, 4.86], "In17": [0.88, 5.52, 2.85], "In19": [9.0, 5.6, 5.53], "In36": [8.9, 7.41, 1.24], "In37": [6.68, 1.11, 7.98], "O53": [10.91, 6.43, 1.19], "O55": [8.14, 5.26, 1.6], "O56": [10.36, 10.54, 6.41], "O61": [9.71, 5.63, 3.41], "O63": [2.3, 12.06, 4.02], "O64": [3.62, 5.81, 4.2], "O65": [0.84, 5.23, 9.51], "O66": [1.83, 7.39, 3.06], "O70": [10.98, 5.14, 5.75], "O71": [10.45, 3.72, 1.84], "O72": [9.88, 2.29, 6.79], "O75": [4.63, 11.03, 6.02], "O77": [8.05, 2.81, 1.75], "O94": [8.87, 3.47, 4.1], "O99": [6.73, 1.86, 4.53], "O100": [7.01, 5.39, 4.94], "Se105": [9.05, 4.23, 2.63]}}, {"charge": "+2", "unpaired_electrons": 1, "carriers": "on or beside the defect", "formation_energy_in_r2scan_ev": 1.49, "correction_included_in_hse06_ev": 0.4, "bonds_of_the_added_Se": "O at 1.71, O at 1.71, O at 1.84, O at 1.84 Å", "atoms_with_most_spin": [{"atom": "O94", "spin": 0.28, "from_the_added_atom_angstrom": 1.8, "bonds": "Se at 1.84, In at 2.21, In at 2.39, In at 2.48 Å"}, {"atom": "Se105", "spin": 0.25}, {"atom": "O55", "spin": 0.23, "from_the_added_atom_angstrom": 1.8, "bonds": "Se at 1.84, In at 2.18, In at 2.19 Å"}], "unpaired_electrons_tried_in_either_method": [1], "starts": {"HSE06": 1, "r²SCAN": 15}, "largest_force_ev_per_angstrom": 0.009, "relaxed_positions_of_atoms_that_moved_over_0.15_angstrom": {"In5": [0.63, 2.08, 2.77], "In10": [10.33, 5.17, -0.27], "In17": [0.9, 5.54, 2.88], "In19": [9.03, 5.59, 5.6], "In36": [8.89, 7.44, 1.25], "O53": [10.99, 6.49, 1.22], "O55": [8.31, 5.35, 1.36], "O61": [9.64, 5.83, 3.46], "O63": [2.35, 12.02, 4.06], "O64": [3.66, 5.81, 4.23], "O70": [11.05, 5.21, 5.78], "O71": [10.4, 3.82, 1.97], "O75": [4.71, 11.08, 6.02], "O94": [9.21, 3.54, 4.4], "O100": [7.05, 5.39, 4.89], "Se105": [9.0, 4.39, 2.78]}}, {"charge": "+1", "unpaired_electrons": 0, "carriers": "on or beside the defect", "lowest_of_the_charges_tried_at_fermi_levels": "above 0.81 eV", "formation_energy_in_r2scan_ev": 1.33, "correction_included_in_hse06_ev": 0.1, "bonds_of_the_added_Se": "O at 1.72, O at 1.75, O at 1.88, O at 2.07 Å", "unpaired_electrons_tried_in_either_method": [0, 2], "starts": {"HSE06": 1, "r²SCAN": 19}, "largest_force_ev_per_angstrom": 0.013, "relaxed_positions_of_atoms_that_moved_over_0.15_angstrom": {"In17": [0.83, 5.54, 2.91], "In19": [9.05, 5.56, 5.59], "In36": [8.87, 7.44, 1.24], "O55": [8.39, 5.37, 1.23], "O61": [9.58, 5.87, 3.43], "O64": [3.72, 5.81, 4.27], "O71": [10.34, 3.84, 2.01], "O77": [7.87, 2.54, 1.42], "O100": [7.04, 5.4, 4.88], "Se105": [8.88, 4.43, 2.79]}}, {"charge": "0", "unpaired_electrons": 1, "carriers": "on or beside the defect", "formation_energy_in_r2scan_ev": 3.66, "bonds_of_the_added_Se": "O at 1.73, O at 1.83, O at 2.19 Å", "atoms_with_most_spin": [{"atom": "Se105", "spin": 0.61}, {"atom": "O71", "spin": 0.12, "from_the_added_atom_angstrom": 2.6, "bonds": "In at 2.07, In at 2.12, In at 2.16 Å"}], "other_minima": [{"uncorrected_energy_over_this_in_hse06_ev": -0.38, "unpaired_electrons": 1, "carriers": "some spread over the cell"}], "unpaired_electrons_tried_in_either_method": [1], "starts": {"HSE06": 2, "r²SCAN": 13}, "largest_force_ev_per_angstrom": 0.031, "relaxed_positions_of_atoms_that_moved_over_0.15_angstrom": {"In17": [0.79, 5.49, 2.82], "In19": [9.04, 5.57, 5.63], "In36": [8.89, 7.47, 1.23], "O53": [10.94, 6.68, 1.29], "O55": [8.29, 5.4, 1.28], "O58": [8.39, 7.37, 6.48], "O61": [9.47, 5.9, 3.47], "O71": [10.88, 3.93, 1.57], "O77": [7.86, 2.56, 1.43], "O100": [6.98, 5.44, 5.02], "Se105": [8.64, 4.53, 2.85]}}]}